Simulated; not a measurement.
{"film": "amorphous In–Ga oxide (In:Ga = 1:1)", "defect": "one F in place of an O", "series": "F atoms in place of O in amorphous In–Ga oxide (In:Ga = 1:1), from site to site", "method": "Plane-wave PAW DFT in our DFT code, at the one k-point (¼, ¼, ¼) and at the film's own fixed lattice. r²SCAN found the structures, with the middle of a smooth cutoff at 330 eV in the searches and then at 540 eV. HSE06, DD-PBE0 and HISS are single points at those structures, at 510 eV. DD-PBE0 has 1/ε∞ = 0.275 of exact exchange, by the film's calculated ε∞, and HISS is a double range-separated hybrid. An even number of electrons was relaxed without spin, and then tested for a lower magnetic state in r²SCAN, but not in the hybrids. \"HSE06, relaxed\" is no single point, but has each structure converged again in HSE06. At each charge DFT relaxed starting structures about the site. Where a first round of those gave a form of the wanted sort, with an even number of electrons, a learned potential proposed more. The lowest form of that sort was taken, which needn't be the lowest in the cell. Where hops were searched, it then settled, step by step, into any lower minimum that it reaches with its charge kept, either over less than 0.2 eV or, if that minimum is no hop away, by a way no higher than its lowest hop. The film wasn't annealed about it. At +1 it's the ion F⁻ at the chosen O's site, or within 2.5 Å of it. At −1, r²SCAN searched for a form that traps two further electrons on metals, of which one lies within 4.2 Å of that site or of the ion. Where there is none, or the level (+1/−1) lies over the conduction edge, it's a shallow donor as far as this search shows, and any such trap is at most metastable. Its starts had the ion at or beside its site, so that form and level are for an ion that has had no time to diffuse away. Parting into a neutral vacancy and a distant ion is often lower, and is estimated apart, where both were calculated. That adds the vacancy's formation energy to that of the added ion that is its cell's lowest in r²SCAN, with no interaction or barrier. Charge 0 wasn't searched, since all three traps of one electron that we tested gave it to the band in a larger cell. A formation energy has the Fermi level at the same method's conduction edge, counts F from ½F₂ and O from ½O₂ at rest, and has Kumagai and Oba's correction for a charge's images. A level (q/q′) is the Fermi level at which those charges' lowest forms tie. Unless they say otherwise, levels are counted from the same method's conduction edge in the perfect cell, with its atoms at rest, so a positive one is in the band. The valence edge is that cell's highest filled level, and a level under it means that the holes would rather be in the band. Two charges' forms may lie at different places, and what is calculated from both then includes the energy of that move. The edges are from a 2×2×2 mesh through Γ. Electrons that spread over more than a quarter of the atoms are the band's, and give no value. Atoms' charges and spins, lengths and harmonic wavenumbers are r²SCAN's, the last with all but the defect's own atoms held. A free energy adds the ideal gases, those atoms' modes and an O₂'s spin states, less the chosen O's three modes for each O of the film that those atoms include or replace, and no other change in the film's vibrations or edges. To see whether the glass itself had relaxed, each of r²SCAN's forms was undone and relaxed, which can miss a gain. A form one hop away wasn't, and may include one. It's the end of a hop that was recorded, and others may end lower. In, Ga and Zn count as bonded to O, F or N within 2.65, 2.35 and 2.5 Å, and to Cl within 0.35 more. Two anions are bonded within 2.1 Å, or 2.3 with Cl. A metal's count of O leaves out an added O₂. Its bond to O is broken or made if it passes that length by 0.15 Å on both sides. Coordinates are in Å from the middle of the defect's anions, or from the O that has most of a lone hole, as are a form's distances to the chosen site and to other forms. The film's change leaves out any atom that is added or taken out, with its bonds.", "film's_making": "The film is modelled by 8 cubic, periodic and stoichiometric cells of 180 atoms, with no surface and no hydrogen of their own. A learned potential cooled each from a melt, at 10 K/ps from 1,900 to 700 K, at no pressure. r²SCAN relaxed the cells to zero pressure, though a cube keeps a shear stress of about 1 GPa, and aged them: it put a vacancy (neutral, and +2) or a proton at each O, or a hydride beside each metal atom, relaxed, undid that and relaxed again, and kept any form that was over 0.04 eV lower with no O–O or metal–metal bond. A wider search can still find lower ones. A sputtered or ALD film isn't made so, and its structure may differ.", "known_errors": "At 30 sites of ten such defects in three compositions, r²SCAN's search was repeated with up to twice the starts and other random shakes. Of their 55 forms, 51 kept their energy within 0.05 eV. The other four differed by 0.3 to 0.5 eV (20 to 35% of r²SCAN's mean gap), two each way, so a search can miss a lower form. The two that fell were among the five traps beside F or Cl, so the level (+1/−1) may well be too high, there by 0.15 eV. In cells four times as large, relaxed again in r²SCAN at the lower cutoff and with no new search, 55 formation energies moved by 0.13 eV, and 39 levels by 0.12 (root mean squares; both about 9% of that gap). Those of charged added O, of two holes and of two trapped electrons moved by up to 0.5. At the same structures, 16 r²SCAN levels differed in VASP by 0.04 eV, and 47 formation energies by 0.08 (root mean squares; 3 and 6% of that gap). From each method's conduction edge, 27 two-electron levels of added O, and of N, F or Cl in an O's place, lay on average 0.60 eV higher in r²SCAN than in the RPA with G₀W₀'s edge, and 0.42 higher in HSE06 (20 and 14% of G₀W₀'s gap). DD-PBE0's and HISS's differed from the RPA's by 2 and 4% of it (root mean squares).", "lab_check": "No energy or level of this defect in an amorphous film was compared with a measurement, so those and their trends with composition are unchecked. In crystals, the enthalpies of making ZnF₂ and GaF₃ from their metals' oxides and F₂, with O₂ given off, were compared with measured ones, at 298 K and with r²SCAN's harmonic modes. HSE06's were 2.5% off (0.05 eV for each F; a root mean square), within our bar of 0.2 eV, r²SCAN's and DD-PBE0's 3%, and HISS's 6%. In crystalline In₂O₃ and ZnO, r²SCAN's search found no form that traps further electrons. That agrees with measured films of In₂O₃ and (Mg,Zn)O, in which F is a shallow donor, though most of their F gives no carrier. HSE06's gap of amorphous InGaZnO₄ is 21% under measured ones, and DD-PBE0's and HISS's are 8 to 9% over.", "cell": {"atoms": "In36 Ga36 O108", "side_Å": 13.31, "film's_density_g/cm³": 6.02}, "site": "cell 4, site 163 (In3), an O that was chosen at random, apart from its cell's others", "that_O_in_the_perfect_film": {"its_metals_(and_how_many_O_each_has)": "In at 2.05 Å (5 O), In at 2.06 Å (5 O), In at 2.09 Å (5 O)", "Bader_charge_e": -1.26, "electron's_potential_energy_over_the_mean_at_O_eV": 0.25, "atoms_within_3.5_Å_of_it_xyz": "O 0.00 0.00 0.00; In -1.06 -1.75 0.00; In -0.34 1.48 -1.40; In -0.20 1.03 1.81; O -1.51 2.23 0.37; O 2.01 0.62 1.88; O 0.34 -2.43 -1.41; O 1.24 0.43 -2.55; O -2.87 -0.92 0.60; Ga 1.38 -1.37 -2.49; O -1.32 -0.38 2.91; O -2.35 0.98 -2.02; O -0.52 -2.92 1.60"}, "cell's_gap_eV": {"r²SCAN": 1.42, "HSE06": 2.5, "DD-PBE0": 3.45, "HISS": 3.5, "HSE06, relaxed": 2.54}, "calculated_static_permittivity_in_the_correction": 12.9, "charges": [{"charge": "+1", "starting_structures": "23", "it_is": "a fluoride ion", "its_anions": [{"atom": "F", "its_metals_(and_how_many_O_each_has)": "In at 2.13 Å (4 O), In at 2.18 Å (4 O), In at 2.31 Å (5 O)", "Bader_charge_e": -0.79}], "from_the_chosen_site_Å": 0.07, "film's_change": {"furthest_move": "In by 0.23 Å"}, "atoms_within_3.5_Å_xyz": "F 0.00 0.00 0.00; In -1.08 -1.84 -0.07; In -0.25 1.63 -1.43; In -0.24 1.18 1.97; O -1.33 2.23 0.36; O 1.92 0.64 1.74; O 0.41 -2.36 -1.40; O 1.27 0.50 -2.50; O -2.78 -0.90 0.48; O -1.27 -0.38 2.86; O -2.23 1.03 -2.03; Ga 1.45 -1.32 -2.52; O -0.47 -2.89 1.56", "its_own_atoms'_wavenumbers_cm⁻¹": [408, 284, 243], "formation_energy_eV": {"r²SCAN": -1.04, "HSE06": -0.78, "DD-PBE0": -0.38, "HISS": -0.39, "HSE06, relaxed": -0.75}, "of_which_the_images'_correction_in_r²SCAN_eV": 0.12, "to_add_for_a_free_energy_eV": {"against": "1 bar of F₂ and 0.2 bar of O₂", "100 °C": -0.06, "250 °C": -0.09, "400 °C": -0.11}}, {"charge": "−1", "starting_structures": "42, of which 30 shared their charge with a band, or had no bond to hold it", "it_is": "a fluoride ion, with two electrons trapped near it", "its_anions": [{"atom": "F", "its_metals_(and_how_many_O_each_has)": "Ga at 1.92 Å (4 O), In at 2.19 Å (4 O)", "Bader_charge_e": -0.81}], "trapped_electrons": {"of_the_highest_filled_level": "In with 4 O has 17% (and gains 0.53 e), In with 4 O has 11% (and gains 0.38 e), In with 4 O has 9% (and gains 0.29 e)", "closest_of_those_metals": "In–In at 2.97 Å, against 3.43 in the perfect film"}, "from_the_chosen_site_Å": 2.15, "film's_change": {"furthest_move": "In by 0.32 Å"}, "atoms_within_3.5_Å_xyz": "F 0.00 0.00 0.00; Ga -0.50 -0.71 -1.71; In 1.15 -0.45 1.81; O -0.90 1.05 -2.12; O -1.73 -1.79 -0.81; O 2.69 -0.19 0.35; O 0.03 1.16 2.46; O 1.12 -1.45 -2.17; O 0.65 -2.38 1.47; Ga 2.52 -1.41 -0.99; In -2.85 -0.88 0.71; In -2.34 2.00 -0.80; O 0.32 3.41 0.48; In -2.13 1.53 2.30", "its_own_atoms'_wavenumbers_cm⁻¹": [468, 248, 180], "trapped_electrons'_Kohn–Sham_level_from_the_conduction_edge_eV": {"r²SCAN": -0.68, "HSE06": -1.25, "DD-PBE0": -2.08, "HISS": -1.76, "HSE06, relaxed": -1.31}, "formation_energy_eV": {"r²SCAN": 0.48, "HSE06": 0.36, "DD-PBE0": -0.01, "HISS": 0.26, "HSE06, relaxed": 0.32}, "of_which_the_images'_correction_in_r²SCAN_eV": 0.09, "to_add_for_a_free_energy_eV": {"against": "1 bar of F₂ and 0.2 bar of O₂", "100 °C": -0.07}}], "between_the_charges'_forms_in_r²SCAN_Å": {"+1 and −1": 2.2}, "levels_from_the_conduction_edge_eV": {"(+1/−1)": {"r²SCAN": 0.76, "HSE06": 0.57, "DD-PBE0": 0.19, "HISS": 0.32, "HSE06, relaxed": 0.53}}, "stablest_of_these_charges_at_the_conduction_edge,_before_any_hop": {"r²SCAN": "+1", "HSE06": "+1", "DD-PBE0": "+1", "HISS": "+1", "HSE06, relaxed": "+1"}, "those_methods_agree_on_it": true, "formation_energy_of_this_site's_bare_vacancy,_before_any_settling_elsewhere,_by_charge_eV": {"+2": {"r²SCAN": 3.87, "HSE06": 4.25, "DD-PBE0": 5.15, "HISS": 5.63, "HSE06, relaxed": 4.3}, "0": {"r²SCAN": 3.22, "HSE06": 3.03, "DD-PBE0": 3.09, "HISS": 3.51, "HSE06, relaxed": 3.02}}, "energy_of_filling_it_from_½F₂,_with_electrons_at_the_conduction_edge_eV": {"from charge 0 to +1": {"r²SCAN": -4.26, "HSE06": -3.81, "DD-PBE0": -3.47, "HISS": -3.89, "HSE06, relaxed": -3.77}, "from charge +2 to +1": {"r²SCAN": -4.91, "HSE06": -5.03, "DD-PBE0": -5.53, "HISS": -6.02, "HSE06, relaxed": -5.05}}, "if_it_parts_into_that_vacancy_and_a_distant_ion": {"added_ions_compared_in_this_cell": 2, "formation_energy_of_the_lowest_at_−1_eV": {"r²SCAN": -3.12, "HSE06": -3.06, "DD-PBE0": -3.51, "HISS": -3.72, "HSE06, relaxed": -3.09}, "its_sum_with_the_neutral_vacancy's_eV": {"r²SCAN": 0.11, "HSE06": -0.04, "DD-PBE0": -0.42, "HISS": -0.21, "HSE06, relaxed": -0.07}, "that_sum_over_the_searched_form_at_−1_eV": {"r²SCAN": -0.37, "HSE06": -0.4, "DD-PBE0": -0.41, "HISS": -0.47, "HSE06, relaxed": -0.39}, "level_(+1/−1)_with_that_sum,_from_the_conduction_edge_eV": {"r²SCAN": 0.57, "HSE06": 0.37, "DD-PBE0": -0.02, "HISS": 0.09, "HSE06, relaxed": 0.34}}, "notes": ["At charge −1 the ion lies 2.1 Å from its site, so that form may be better seen as an added ion near a neutral vacancy.", "In r²SCAN, HSE06, DD-PBE0, HISS and relaxed HSE06 it's a shallow donor here, unless the ion can leave its site behind, and this form at −1 is at most metastable."], "note_on_the_runs": "A run of rough relaxations has up to four, with the time of all and the steps of the longest.", "run_times": ["rough r²SCAN relaxations of a search, in our DFT code, 22 runs (180 atoms): 119 to 2,618 s each on 4 vCPUs (AMD EPYC, Intel Xeon).", "relaxations with a learned potential, and not DFT (180 atoms): 8 s on one shared H100.", "r²SCAN relaxation and single point, in our DFT code, 2 runs (180 atoms): 474 to 487 s each on 8 vCPUs (AMD EPYC 9755).", "single points in HSE06, DD-PBE0, HISS, with the search for lower states, in our DFT code, 2 runs (180 atoms): 40 to 72 s each on one H100.", "HSE06 relaxation and single point, in our DFT code, 2 runs (180 atoms): 24 to 34 s each on one H100.", "r²SCAN force constants by finite differences, in our DFT code, 3 runs (180 atoms): 368 to 523 s each on 8 vCPUs (AMD EPYC, AMD EPYC 9755).", "the molecule F₂ in each method, with its modes, in our DFT code (2 atoms): 213 s on 8 vCPUs (Intel Xeon).", "the molecule O₂ in each method, in our DFT code (2 atoms): 256 s on 8 vCPUs (AMD EPYC).", "rough r²SCAN relaxations of a search, in our DFT code (180 atoms): 12 s on one H200.", "r²SCAN relaxation and single point, in our DFT code (180 atoms): 20 s on one H200.", "single points in HSE06, DD-PBE0, HISS, with the search for lower states, in our DFT code (180 atoms): 39 s on one H200.", "HSE06 relaxation and single point, in our DFT code (180 atoms): 21 s on one H200.", "single points in r²SCAN, HSE06, DD-PBE0, HISS, with the search for lower states, in our DFT code (180 atoms): 140 s on one H200.", "single points in HSE06, with the search for lower states, in our DFT code (180 atoms): 45 s on one H200."]}